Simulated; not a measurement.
{"formula": "SrIn2Se2S2", "space_group": "Cccm", "property": "relaxed structure and formation energy", "method": {"name": "r²SCAN+rVV10", "program": "dft", "known_error": "On compounds with a large volume per atom in our tests, it missed measured formation enthalpies by 0.06 eV per atom and volumes by 1.7% on average. Its competing phases and elements may have used any of our builds. Put on one zero, their energies agreed within 0.13 meV per atom in nine of ten, but about one magnetic run in fifty ended in another state."}, "notes": ["A learned potential took the relaxation's first steps, and DFT finished it. No distortion of lower symmetry was looked for, except any that an order of spins or orbitals brings, so the crystal may be unstable against one.", "The hull is built from a list of measured and predicted phases of these elements, in the same method. Most of those were relaxed by a learned potential and then loosely by DFT, which in a few left the potential's cell as it was.", "Our list of phases has no other structure of this formula, so none was compared.", "The gap in r²SCAN+rVV10 is typically 20 to 30% too narrow, by our tests."], "structure": {"cell": {"a": 6.661, "b": 10.644, "c": 10.784}, "sites": [["Sr", "4a", 0, 0, 0.25], ["In", "8l", 0.0028, 0.2769, 0], ["Se", "8k", 0.25, 0.25, 0.318], ["S", "8l", 0.2146, 0.0763, 0]], "relaxed_in": "r²SCAN+rVV10", "before_relaxation": {"source": "a calculated one, made by putting other elements into a structure from the Materials Project or the Crystallography Open Database and relaxing it with the learned potential PET-OMat", "space_group": "Cccm", "cell": {"a": 6.73, "b": 10.896, "c": 10.959}, "sites": [["Sr", "4a", 0, 0, 0.25], ["In", "8l", 0.0039, 0.2771, 0], ["Se", "8k", 0.25, 0.25, 0.3189], ["S", "8l", 0.2117, 0.0788, 0]]}}, "values": {"formation_energy_eV_per_atom": -1.238, "energy_above_hull_meV_per_atom": 13, "cohesive_energy_eV_per_atom": 3.92, "band_gap_eV": 2.42, "gap_is_direct": false, "least_direct_gap_eV": 2.48, "density_g_per_cm3": 4.69, "volume_Å3_per_atom": 27.31, "magnetic_order": "none", "dimensions_of_bonding": 3, "is_polar": false, "nearest_neighbours_Å": {"In–S": 2.45, "In–Se": 2.6, "Sr–S": 3.16}, "neighbours": {"Sr": "4 S at 3.16 Å and 4 Se at 3.22 Å", "In": "2 S at 2.45 and 2.56 Å and 2 Se at 2.60 Å [InS₂Se₂, with angles of 96, 98, 105 and 125°]", "Se": "2 In at 2.60 Å (82° apart) and 2 Sr at 3.22 Å", "S": "2 In at 2.45 and 2.56 Å (84° apart) and 2 Sr at 3.16 Å"}, "shortest_distances_of_other_pairs_Å": {"In–In": 3.34, "Sr–In": 3.99}, "lowest_mixture_of_other_formulas": [{"formula": "SrIn2S4", "space_group": "Fddd", "share_of_atoms": 0.5, "formation_energy_eV_per_atom": -1.296, "structure_is_from": "the Materials Project"}, {"formula": "SrIn2Se4", "space_group": "Fddd", "share_of_atoms": 0.5, "formation_energy_eV_per_atom": -1.206, "structure_is_from": "the Materials Project"}], "energy_above_that_mixture_meV_per_atom": 13}, "notes_on_the_results": {"notes": ["Through its 4 Se and 4 S, Sr shares edges with 2 Sr and 4 In, and corners with 4 Sr and 8 In. Through its 2 Se and 2 S, In shares edges with 2 Sr and 2 In, and corners with 4 Sr.", "The formation energy is relative to fcc Sr (ferromagnetic in r²SCAN+rVV10, unlike the real metal; the moments lower that metal by about 8 meV per Sr atom), fcc In, trigonal Se and orthorhombic S₈.", "No moments survive from a start with parallel spins.", "The band gap is indirect, from a point near k = (0, 0.35, 0) to Γ. At their nearest, the two edges' k-points lie 0.21 Å⁻¹ apart. The least direct gap lies at Γ. Here k is in the reciprocal axes of the conventional cell."]}, "run_times": {"relaxation_and_ground_state": ["The learned potential PET-MAD, first guess at the structure, which DFT may not use (14 atoms): 13 s on 4 vCPUs (AMD EPYC).", "r²SCAN+rVV10 single point, 2 runs (14 atoms): 17 s (108 k-points) and 31 s (32 k-points, spin-polarised) on 4 vCPUs (AMD EPYC).", "r²SCAN+rVV10 relaxation (14 atoms, 32 k-points, 6 steps): 11 s on 16 vCPUs (AMD EPYC).", "r²SCAN+rVV10 single point with band energies (14 atoms, 32 k-points, bands at 55 k-points): 11 s on 16 vCPUs (AMD EPYC).", "r²SCAN+rVV10 single point with band energies (14 atoms, 32 k-points, bands at 18 k-points): 19 s on 4 vCPUs (AMD EPYC).", "Together these used 11 vCPU-minutes."]}}